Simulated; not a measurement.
{"formula": "LiTaCl6", "space_group": "P-31m", "property": "orbital make-up of the electronic states", "method": {"name": "r²SCAN+rVV10, with Löwdin's projections of the states", "program": "our DFT code", "known_error": "In our tests on 61 crystals, our DFT code and VASP agreed within 0.05 eV on a centre and 1 point on a share nine times in ten, but another choice of orbitals often changes a share by 10 to 60% of itself, and typically moves a centre by 0.1 eV, or by 0.3 for an early metal's d and 0.7 for a metal's p."}, "notes": ["Our DFT code projects the states on free atoms' orbitals, made orthogonal by Löwdin's method, and our own script averages over energy, so counts and shares are approximate.", "A shell's centre is the mean energy of the middle 80% of its filled states, over all its element's atoms, and its marks are the means around their 10% and 90% points. Its count includes its share of the bonds, so a formally empty shell has one too.", "Energies are from the valence-band top, and states are counted down to −17 eV. A shell may have gaps between its marks, so its centre is a mean and needn't be a level. Weight in a distant band can pull a mark far out, and the centre too.", "The shares of the highest filled and the lowest empty state are means over any states that are degenerate with them. Those within 0.3 eV can differ, since a flatter band nearby can outweigh that state.", "The rest of the states lies in shells that aren't named, such as most elements' outer s, or in no orbital, as between the atoms. Most metals' empty p shells aren't projected on, so their neighbours' counts and shares take in part of that weight.", "These states are calculated without spin–orbit coupling, which would split Ta 5d.", "The remaining notes are on the crystal's structure and ground state.", "The gap of a halide in r²SCAN+rVV10 is typically 25 to 35% too narrow, by our tests."], "values": {"filled_shells": {"Ta 5d": {"electrons_per_atom": 3.3, "centre_eV": null, "lower_mark_eV": null, "upper_mark_eV": -2.4}, "Cl 3p": {"electrons_per_atom": 5.4, "centre_eV": -1.71, "lower_mark_eV": -3.5, "upper_mark_eV": -0.4}}, "shares_within_0.3_eV_of_the_valence_band_top_percent": {"Cl 3p": 100}, "shares_within_0.3_eV_of_the_conduction_band_bottom_percent": {"Ta 5d": 69, "Cl 3p": 26, "the rest": 5}, "shares_of_the_highest_filled_state_percent": {"Cl 3p": 100}, "shares_of_the_lowest_empty_state_percent": {"Ta 5d": 71, "Cl 3p": 23, "the rest": 6}}, "structure": {"cell": {"a": 6.153, "c": 6.11}, "sites": [["Li", "1a", 0, 0, 0], ["Ta", "1b", 0, 0, 0.5], ["Cl", "6k", 0.309, 0, 0.2714]], "relaxed_in": "r²SCAN+rVV10", "starting_structure": "a calculated one from the Alexandria database"}, "ground_state": {"method": "r²SCAN+rVV10", "program": "our DFT code", "energy_above_hull_meV_per_atom": 37, "magnetic_order": "none"}, "notes_on_the_results": {"notes": ["Part of Ta 5d lies far down, among the s bands, which pull its lower mark down to −12.2 eV, and can pull its centre too, which comes out at −3.86 eV, so neither is given as a value.", "The remaining notes are on the crystal's structure and ground state.", "The crystal's relaxation began in space group C2/m with 8 atoms in the primitive cell, and ended within 0.03 Å of the higher symmetry of space group P-31m.", "The crystal lies 37 meV per atom above another structure of this formula, one from our own calculations in space group R3."]}, "run_times": {"this_property": ["Our DFT code, r²SCAN+rVV10 single point with density of states (8 atoms, 100 k-points, 1,089-point k-mesh for the density of states): 33 s on 16 vCPUs (Intel Xeon)."]}}